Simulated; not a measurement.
{"formula": "RbIn2PuI6", "space_group": "R3", "property": "relaxed structure and formation energy", "method": {"name": "r²SCAN+U (U = 1 eV on Pu)", "program": "dft", "known_error": "On 18 oxides and halides of Np and Pu in our tests, each left out of the fit of its elements' energies, it missed measured formation enthalpies by 0.04 eV per atom on average, but, partly against estimated enthalpies, it put some halides 0.05 to 0.27 too low."}, "notes": ["A learned potential took the relaxation's first steps, and DFT finished it. No distortion of lower symmetry was looked for, except any that an order of spins or orbitals brings, so the crystal may be unstable against one.", "The values with spin–orbit coupling rest on a further run, with no atom moved and the spins started along c. All the others leave it out.", "The hull is built from a list of measured and predicted phases of these elements, in the same method. Most of those were relaxed by a learned potential and then loosely by DFT, which in a few left the potential's cell as it was.", "The energies of the metals with a U, and of O₂, F₂ and Cl₂, each have a shift that is fitted to measured formation enthalpies.", "The density takes Pu's mass number as 244.", "A label such as In1 counts that element's sites, in the structure's order.", "The formation energy is relative to bcc Rb, tetragonal In, Pu's fitted energy and solid I₂.", "Our list of phases has no other structure of this formula, so none was compared.", "The moments on plutonium are the spins alone, without the orbital moment, which opposes the spin and is usually as large or larger. The real moments on plutonium, and their order, may be quite different, or they may vanish. With five 5f electrons plutonium's real moment is about 1 μB at most, and with six it is zero, so a larger spin here doesn't mean a larger real moment.", "Plutonium has no stable isotope, so this crystal is radioactive.", "The formation energy isn't corrected for spin–orbit coupling.", "In our tests on NpO₂ and PuO₂, the gap in r²SCAN+U was 0.9 to 1.4 eV too narrow (against the measured gaps in McCleskey et al., J. Appl. Phys. 113, 013515, 2013).", "r²SCAN+U can choose the wrong magnetic order, or give one to a crystal that really has none."], "caution": "Some of these results are doubtful; see the notes after them.", "structure": {"cell": {"a": 8.692, "c": 22.622}, "sites": [["Rb", "3a", 0, 0, 0], ["In", "3a", 0, 0, 0.1953], ["In", "3a", 0, 0, 0.7091], ["Pu", "3a", 0, 0, 0.5138], ["I", "9b", 0.0516, 0.3524, 0.1054], ["I", "9b", 0.0657, 0.6907, 0.2683]], "relaxed_in": "r²SCAN+U (U = 1 eV on Pu)", "before_relaxation": {"source": "a calculated one from the Alexandria database", "space_group": "R3", "cell": {"a": 8.654, "c": 23.13}, "sites": [["Rb", "3a", 0, 0, 0], ["In", "3a", 0, 0, 0.1936], ["In", "3a", 0, 0, 0.7066], ["Pu", "3a", 0, 0, 0.5136], ["I", "9b", 0.0476, 0.3539, 0.1066], ["I", "9b", 0.0674, 0.6939, 0.2663]]}}, "values": {"formation_energy_eV_per_atom": -1.136, "energy_above_hull_meV_per_atom": 34, "band_gap_eV": 0.99, "gap_is_direct": false, "least_direct_gap_eV": 1.01, "density_g_per_cm3": 4.44, "volume_Å3_per_atom": 49.34, "magnetic_order": "ferromagnetic", "kind_of_order_is_decided_in_this_method": false, "net_moment_μB_per_formula_unit": 5.0, "band_gap_with_spin_orbit_eV": 1.16, "dimensions_of_bonding": 3, "is_polar": true, "nearest_neighbours_Å": {"Pu–I": 3.11, "In–I": 3.44, "Rb–I": 3.61}, "neighbours": {"Rb": "6 I (3 at 3.61 and 3 at 3.73 Å) [RbI₆ octahedron, angles 83 to 105°]", "In1": "6 I (3 at 3.44 and 3 at 3.51 Å) [InI₆ octahedron, angles 76 to 99°]", "In2": "6 I (3 at 3.44 and 3 at 3.56 Å) [InI₆ octahedron, angles 76 to 105°]", "Pu": "6 I (3 at 3.11 and 3 at 3.15 Å) [PuI₆ octahedron, angles 84 to 97°]", "I1": "1 Pu at 3.11 Å, 2 In at 3.51 and 3.56 Å and 1 Rb at 3.73 Å", "I2": "1 Pu at 3.15 Å, 2 In at 3.44 Å and 1 Rb at 3.61 Å"}, "lowest_mixture_of_other_formulas": [{"formula": "InI", "space_group": "Cmcm", "share_of_atoms": 0.4, "formation_energy_eV_per_atom": -0.543, "structure_is_from": "the Materials Project"}, {"formula": "Rb2PuI5", "space_group": "Pnma", "share_of_atoms": 0.4, "formation_energy_eV_per_atom": -1.639, "structure_is_by_analogy": true}, {"formula": "PuI3", "space_group": "R-3", "share_of_atoms": 0.2, "formation_energy_eV_per_atom": -1.49, "structure_is_from": "Alexandria"}], "energy_above_that_mixture_meV_per_atom": 34}, "notes_on_the_results": {"notes": ["Another state ties with parallel spins, which are shown by convention.", "Through its 6 I, In1 shares edges with 3 Pu, and corners with 6 In (In–I–In 119 to 140°). Through its 6 I, In2 shares a face with 1 Pu, and corners with 6 In (In–I–In 119 to 140°) and 3 Pu. Through its 6 I, Pu shares a face with 1 In, edges with 3 In, and corners with 3 In. That count leaves out Rb.", "The magnetic order is undecided, since the lowest states are too close to rank with confidence. The spins lie 8.7 Å or more apart and hardly couple, so they would be paramagnetic at all but the lowest temperatures.", "An order of the f orbitals strains the crystal by up to 0.5% and shifts atoms by up to 0.03 Å, which is averaged out in the structure that is given.", "Occupations of the f shells' natural orbitals, out of 1 for each spin, with U = 1 eV on Pu: Pu, majority 1.00 × 4, 0.99, 0.09 × 2 and minority 0.04 × 2, 0.03, 0.01 × 3, 0.00. These 5f orbitals are found without spin–orbit coupling, which would mix them, so the real states are combinations of them.", "The electrons with a U may settle in several states, and this is the lowest that a search found in this cell. The orbitals with a U have less symmetry than the starting structure, and the atoms were free to follow.", "The band gap is indirect, from Γ to the zone-boundary point k = (0.5, 0, 0.5). Both edges of the gap belong to the majority spin. The least direct gap within one spin lies at Γ. Here k is in the reciprocal axes of the conventional cell."]}, "run_times": {"relaxation_and_ground_state": ["The learned potential PET-OMat, first guess at the structure, which DFT may not use (10 atoms): 11 s on 4 vCPUs (Intel Xeon).", "r²SCAN+U single point, 7 runs (10 atoms, spin-polarised): from 82 s (12 k-points, light settings) to 9.4 min (3×3×3 k-mesh) on 4 vCPUs (Intel Xeon), summing to 23 min.", "r²SCAN+U single point, 15 runs (spin-polarised): from 44 s (10 atoms, 36 k-points, light settings) to 6.3 min (10 atoms, 96 k-points) on 16 vCPUs (Intel Xeon), summing to 19 min.", "r²SCAN+U search for the lowest filling of the orbitals, 3 runs (10 atoms, spin-polarised, light settings): from 94 s (8 k-points) to 6.5 min (9 k-points) on 4 vCPUs (Intel Xeon), summing to 12 min.", "r²SCAN+U relaxation, 6 runs (spin-polarised): from 11 min (20 atoms, 40 k-points, 2 steps) to 32 min (10 atoms, 48 k-points, 11 steps) on 16 vCPUs (Intel Xeon), summing to 2.0 h.", "r²SCAN+U single point with band energies, 3 runs (10 atoms, spin-polarised): from 96 s (3×3×3 k-mesh, bands at 13 k-points) to 7.8 min (80 k-points, bands at 112 k-points) on 16 vCPUs (Intel Xeon), summing to 12 min.", "r²SCAN+U+SOC single point with band energies (10 atoms, 3×3×3 k-mesh, bands at 13 k-points): 12 min on 16 vCPUs (Intel Xeon).", "r²SCAN+U+SOC single point with band energies (10 atoms, 3×3×3 k-mesh, with a search for the band edges over many further k-points): 30 min on 32 vCPUs (Intel Xeon).", "Together these used 62 vCPU-hours."]}}